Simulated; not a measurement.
{"formula": "LaPdAs", "space_group": "P6_3/mmc", "property": "optical response and colour of a metal", "method": {"name": "r²SCAN", "program": "dft", "known_error": "In our tests on 21 metals, its reflectance near 633 nm missed the measured one by 4 percentage points in the median, but by 19 to 28 in copper, TiN and AuAl₂, and in an earlier test by 38 in VN."}, "notes": ["The spectrum is that of independent particles, without local fields or spin–orbit coupling. The free electrons' damping isn't calculated, but taken as 0.1 eV. The transitions between bands are smeared by 0.1 eV, and their lifetimes, which would smooth peaks and dips, are left out.", "A reflectance is a flat surface's at normal incidence, and the colour is that of its mirror reflection in daylight. They and ε are means over polarisations. The film is free-standing and has that mean ε, and the sunlight is AM1.5G. The sphere is far smaller than the wavelength, and a value for a range is a mean over photon energy. The dip is the lowest clear local minimum from 390 to 750 nm, and its place is only rough.", "r²SCAN misplaces the f levels of La, so the transitions from or to them are unreliable."], "caution": "Some of these results are doubtful; see the notes after them.", "values": {"unscreened_plasma_energy_of_free_electrons_eV": null, "polarisation_of_plasmon_and_onset": "none, as they are those of the mean ε", "lowest_plasmon_eV": null, "interband_onset_eV": null, "reflectance_percent": {"450 nm": 38, "550 nm": 47, "633 nm": 51, "650 nm": 52}, "permittivity_at_633_nm": {"ε1": 7.7, "ε2": 23}, "dip_in_reflectance": {"wavelength_nm": 460, "reflectance_percent": 38}, "interband_ε2": {"0.5 eV": 2.0, "0.75 eV": 1.5, "1 eV": 1.7, "1.25 eV": 4.0, "1.5 eV": 23, "2 eV": 22, "3 eV": 12, "5 eV": 7.6}, "colour_CIELAB": {"L*": 74, "a*": 2, "b*": 9, "C*": 10}, "sunlight_absorbed_by_an_opaque_piece_percent": 54, "daylight_through_a_10_nm_film_percent": 27, "width_of_hyperbolic_range_eV": 0.0, "absorption_of_a_small_sphere_in_water_um2_per_um3": {"400 to 700 nm": 13, "700 to 1350 nm": 1.6}, "mean_interband_ε2_from_800_to_2500_nm": 5.1}, "structure": {"cell": {"a": 4.408, "c": 8.004}, "sites": [["La", "2a", 0, 0, 0], ["Pd", "2c", "1/3", "2/3", 0.25], ["As", "2d", "1/3", "2/3", 0.75]], "relaxed_in": "r²SCAN", "starting_structure": "a calculated one from the Open Quantum Materials Database"}, "ground_state": {"method": "r²SCAN", "program": "dft", "energy_above_hull_meV_per_atom": 0, "magnetic_order": "none"}, "notes_on_the_results": {"notes": ["In this method it is a semimetal, whose few free carriers depend on how the Fermi level is smeared. Their plasma energy comes out about 1.1 eV (1.3 across c and 0.6 along c), which is too rough to count as a value, and the plasmon gets none either.", "Up to 8 eV, the mean ε₂ of the transitions between bands has local peaks of 30 at 1.6 eV and 16 at 3.5 eV. It is already over 1 at 0.3 eV, the lowest energy that is looked at, so no onset is given.", "At 633 nm, depending on the polarisation, it reflects 53% across c and 48% along c, a contrast of 5 points.", "The absorption of a small sphere of it in water has no strong, clear peak between 0.5 and 5 eV, but rises to 58 μm² per μm³ by 5 eV. The sphere's plasmon needs ε₁ near −3.5 and a small ε₂.", "From 4.67 eV to 5.62 eV, ε₁ is negative for one polarisation and positive for another, and that is the widest of several such stretches. But to count as hyperbolic it has to be larger in size than ε₂ in both, and no such range is 0.05 eV wide. Within that stretch it comes nearest at 5.08 eV, where ε is 1.2 + 7.8i across c and −1.1 + 6.8i along c.", "The remaining notes are on the crystal's structure and ground state.", "The crystal's relaxation began in space group P6_3mc with 6 atoms in the primitive cell, and ended within 0.03 Å of the higher symmetry of space group P6_3/mmc."]}, "run_times": {"this_property": ["r²SCAN single point with independent-particle optics (6 atoms, 600 k-points, 118 bands, k·p interpolation between the k-points): 85 s on 4 vCPUs (AMD EPYC)."]}}